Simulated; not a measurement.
{"formula": "V", "space_group": "Im-3m", "property": "the elastic constants, and the bulk, shear and Young's moduli, in a hybrid", "method": {"name": "small strains in a hybrid, starting from the crystal as relaxed in r²SCAN0", "program": "dft", "run_in": "r²SCAN0", "in_general": "The crystal is strained slightly along each independent direction, in the hybrid that relaxed it and its own magnetic order. Each cell's atoms are relaxed on a coarse k-mesh, and r²SCAN's change of stress on a fine one corrects for that, except in a magnetic or correlated insulator, or where a strain nearly closes r²SCAN's gap. The moduli are Hill's means at 0 K. The DFT code relaxes the crystal and each strained cell's atoms, and gives the stresses. Our own scripts combine them and fit the constants."}, "caution": "Some of these results are doubtful; see the notes after them.", "values": {"bulk_modulus_in_GPa": null, "shear_modulus_in_GPa": null, "Young's_modulus_in_GPa": null}, "structure": {"cell": {"a": 3.018}, "sites": [["V", "2a", 0, 0, 0]], "relaxed_in": "r²SCAN0", "starting_structure": "a measured one from the Crystallography Open Database"}, "notes_on_the_results": {"notes": ["There are no reliable elastic constants in r²SCAN0. A strained cell lies 1.8 meV per atom lower than it would if its stress were linear in the strain, so the stresses give no reliable elastic constants. That can happen where a strain lets an open shell's orbitals or spins settle into another state, or where the crystal is near an instability.", "A linear fit to the stresses all the same gives, in GPa, C₁₁ = 96.6, C₁₂ = 81.5, C₄₄ = 79.6 (atoms relaxed under strains of about 2%). Hill's mean of those gives a bulk modulus of 86.5 GPa and a shear modulus of 33.6 GPa. These numbers may be far off, and don't count as results."]}, "run_times": {"this_calculation": ["r²SCAN relaxation in a fixed cell for the elastic constants, 2 runs (1 atom, 31×31×31 k-mesh, spin-polarised, 1 step): 27 to 28 s each on 4 vCPUs (AMD EPYC).", "r²SCAN relaxation in a fixed cell for the elastic constants, 4 runs (1 atom, 31×31×31 k-mesh, spin-polarised, 1 step): 28 to 58 s each on 16 vCPUs, summing to 2.8 min.", "r²SCAN0 relaxation in a fixed cell for the elastic constants, 3 runs (1 atom, 15×15×15 k-mesh, spin-polarised, 1 step): 1.9 to 19 min each on 16 vCPUs (Intel Xeon), summing to 29 min.", "r²SCAN single point for the elastic constants, 16 runs (1 atom, spin-polarised): from 3 s (15×15×15 k-mesh) to 2.0 min (31×31×31 k-mesh) on 4 vCPUs, summing to 8.0 min.", "r²SCAN0 single point for the elastic constants, 2 runs (1 atom, 17×17×17 k-mesh, spin-polarised): 5.4 to 7.0 min each on 16 vCPUs (AMD EPYC).", "Together these used 12 vCPU-hours."]}}